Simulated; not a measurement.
{"formula": "NbTeBr3", "space_group": "P2/c", "property": "orbital make-up of the electronic states", "method": {"name": "r²SCAN+rVV10, with Löwdin's projections of the states", "program": "our DFT code", "known_error": "In our tests on 61 crystals, our DFT code and VASP agreed within 0.05 eV on a centre and 1 point on a share nine times in ten, but another choice of orbitals often changes a share by 10 to 60% of itself, and typically moves a centre by 0.1 eV, or by 0.3 for an early metal's d and 0.7 for a metal's p."}, "notes": ["Our DFT code projects the states on free atoms' orbitals, made orthogonal by Löwdin's method, and our own script averages over energy, so counts and shares are approximate.", "A shell's centre is the mean energy of the middle 80% of its filled states, over all its element's atoms, and its marks are the means around their 10% and 90% points. Its count includes its share of the bonds, so a formally empty shell has one too.", "Energies are from the valence-band top, and states are counted down to −17 eV. A shell may have gaps between its marks, so its centre is a mean and needn't be a level. Weight in a distant band can pull a mark far out, and the centre too.", "The shares of the highest filled and the lowest empty state are means over any states that are degenerate with them. Those within 0.3 eV can differ, since a flatter band nearby can outweigh that state.", "The rest of the states lies in shells that aren't named, such as most elements' outer s, or in no orbital, as between the atoms. Most metals' empty p shells aren't projected on, so their neighbours' counts and shares take in part of that weight.", "These states are calculated without spin–orbit coupling, which would split Br 4p and Te 5p."], "caution": "The crystal's structure or ground state is in some doubt; see the notes after the results.", "values": {"filled_shells": {"Nb 4d": {"electrons_per_atom": 3.9, "centre_eV": null, "lower_mark_eV": null, "upper_mark_eV": -0.4}, "Te 5s": {"electrons_per_atom": 1.8, "centre_eV": -10.98, "lower_mark_eV": -12.6, "upper_mark_eV": -6.4}, "Te 5p": {"electrons_per_atom": 3.9, "centre_eV": -2.71, "lower_mark_eV": -5.4, "upper_mark_eV": -0.8}, "Br 4p": {"electrons_per_atom": 5.3, "centre_eV": -3.09, "lower_mark_eV": -4.9, "upper_mark_eV": -1.4}}, "shares_within_0.3_eV_of_the_valence_band_top_percent": {"Nb 4d": 52, "Br 4p": 31, "Te 5p": 14, "the rest": 2}, "shares_within_0.3_eV_of_the_conduction_band_bottom_percent": {"Nb 4d": 78, "Br 4p": 16, "Te 5p": 4, "the rest": 3}, "shares_of_the_highest_filled_state_percent": {"Nb 4d": 54, "Br 4p": 34, "Te 5p": 9, "the rest": 2}, "shares_of_the_lowest_empty_state_percent": {"Nb 4d": 83, "Br 4p": 10, "Te 5p": 4, "the rest": 3}}, "structure": {"cell": {"a": 6.655, "b": 7.164, "c": 12.602, "beta": 97.61}, "sites": [["Nb", "4g", 0.0687, 0.1476, 0.1475], ["Te", "4g", 0.1878, 0.434, 0.3044], ["Br", "4g", 0.1518, 0.1799, 0.5456], ["Br", "4g", 0.2539, 0.047, 0.8037], ["Br", "4g", 0.3613, 0.2847, 0.0615]], "relaxed_in": "r²SCAN+rVV10", "starting_structure": "a calculated one from the Materials Project"}, "ground_state": {"method": "r²SCAN+rVV10", "program": "our DFT code", "energy_above_hull_meV_per_atom": 0, "magnetic_order": "none"}, "notes_on_the_results": {"notes": ["Part of Nb 4d lies far down, among the s bands, which pull its lower mark down to −8.2 eV, and can pull its centre too, which comes out at −2.96 eV, so neither is given as a value.", "The remaining notes are on the crystal's structure and ground state.", "At its size, the gap in r²SCAN+rVV10 is typically 20 to 40% too narrow, by our tests, and can be under half the real one."]}, "run_times": {"this_property": ["Our DFT code, r²SCAN+rVV10 single point with density of states (20 atoms, 60 k-points, 360-point k-mesh for the density of states): 69 s on 16 vCPUs (AMD EPYC)."]}}